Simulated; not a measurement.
{"formula": "Ti3GeN", "space_group": "Cmcm", "property": "surface energy and work function", "of": {"face": "(1 3 0)", "termination": "Ge, with 3 Ti at 0.26 Å beneath it as cut"}, "method": {"name": "r²SCAN on a slab", "program": "dft", "known_error": "In our r²SCAN tests, work functions were 0.2 eV too low on average and up to 0.7 (37 faces of 16 crystals), and five elements' mean surface energies within 21% of measurement; compounds' are untested."}, "notes": ["The surface stress is rough: in our test on one face of a metal, it went from 0.8 to 1.9 N/m with the mesh and the thickness.", "The cut breaks 31.6 Ti–Ti (2.77 to 3.17 Å), 14.0 Ti–Ge (2.60 to 3.17 Å) and 7.0 Ti–N (2.10 Å) bonds per nm², for the two new faces together.", "The slab is bare and stoichiometric. A learned potential (PET-OMat) chose its cut and starting positions, from which r²SCAN relaxed it. A reconstruction may have been missed, and no other thickness was tried."], "structure": {"cell": {"a": 3.17, "b": 10.455, "c": 8.065}, "sites": [["Ti", "4c", 0, 0.049, 0.25], ["Ti", "8f", 0, 0.373, 0.0479], ["Ge", "4c", 0, 0.7459, 0.25], ["N", "4a", 0, 0, 0]], "relaxed_in": "r²SCAN", "starting_structure": "a calculated one, made by putting other elements into a structure from the Materials Project or the Crystallography Open Database and relaxing it with the learned potential PET-OMat", "slab": {"atoms": 50, "thickness_A": 11.7, "surface_cell": {"a": 7.07, "b": 8.07, "gamma": 90.0}}}, "values": {"surface_energy_J_per_m2": 1.71, "work_function_eV": 4.03, "tensile_surface_stress_averaged_over_directions_N_per_m": 2.5, "outer_atoms_move_out_from_slab_middle_A": {"Ge": 0.15}}, "ground_state": {"method": "r²SCAN", "program": "dft", "energy_above_hull_meV_per_atom": 0, "magnetic_order": "none"}, "run_times": {"this_property": ["The learned potential PET-OMat, first guess at the structure, which DFT may not use (10 atoms): 10 s on 4 vCPUs (Intel Xeon).", "The learned potential PET-OMat, screening and relaxations of candidate slabs, 3 runs (at most 112 atoms): from 33 s (1 face) to 3.1 min (14 faces) on 16 vCPUs, summing to 4.4 min.", "r²SCAN relaxation in a fixed cell (50 atoms, 30 k-points, cell with vacuum, 5 steps): 4 s on one H100 GPU.", "r²SCAN single point (50 atoms, 56 k-points, cell with vacuum): 41 s on 16 vCPUs (AMD EPYC).", "r²SCAN single point (10 atoms, 1,568 k-points): 38 s on 4 vCPUs (AMD EPYC 9R45).", "r²SCAN relaxation in a fixed cell, 2 runs (cell with vacuum): 30 s (30 atoms, 60 k-points, 4 steps) and 82 s (20 atoms, 84 k-points, 5 steps) on 16 vCPUs (Intel Xeon).", "r²SCAN single point, 3 runs: from 33 s (30 atoms, 126 k-points, cell with vacuum) to 1.9 min (20 atoms, 180 k-points, cell with vacuum) on 16 vCPUs (Intel Xeon), summing to 3.0 min.", "r²SCAN single point (10 atoms, 1,638 k-points): 67 s on 4 vCPUs (Intel Xeon 6975P-C).", "Together these used 2.8 vCPU-hours and 4 s of an H100.", "These runs were for 3 cuts of its faces together."]}}